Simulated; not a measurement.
{"material": "P4mm BaTiO₃(100), distorted by relaxation, on P6₃mc MoN(10-10)", "what": "A dielectric film's permittivity, and the inverse capacitance of its ideal interface, calculated in r²SCAN+rVV10", "check_against_measurements": "The interface capacitance from this method failed its check against measurements, so it is only an ideal, abrupt interface's and shouldn't be taken for a real device's. On six measured capacitors it did worse than guessing, being about 60 m²/F too low for two of amorphous Al₂O₃, for which sapphire stood in, and from 7 too low to 9 too high for the others. The permittivities were far better than guessing, but also missed the bars that were set beforehand: the static one through a few crystals with soft modes, and the electronic one narrowly.", "cell": {"method": "Both lattices are from r²SCAN+rVV10 in VASP, and the electrode is strained to fit the film. This is the pair's smallest fit, whose faces needn't be those that would grow. The learned potential PET-MAD, with D3's dispersion, relaxed 64 placings and chose the endings and how the two lie. r²SCAN+rVV10 in our DFT code then relaxed the stack to 0.01 eV/Å, within any symmetry that it nearly had, and with the electrode's last 3 Å held where that potential left it. The DFT runs have no spin. It wasn't searched for unstable modes, and nothing tests whether the two would react.", "film": {"bulk_lattice_lengths_A": [3.976, 3.976, 4.038], "atoms": 60, "thickness_between_outer_atoms_A": 22.0, "plane_at_the_interface_before_relaxing": "2 Ti and 4 O"}, "electrode": {"bulk_lattice_lengths_A": [5.733, 5.733, 5.637], "atoms": 32, "thickness_between_outer_atoms_A": 8.6, "plane_at_the_interface_before_relaxing": "2 N", "strain_in_the_plane": "+0.8% and −1.5%"}, "shortest_distance_across": "1.90 Å, from the electrode's N to the film's Ti"}, "warnings": ["Some of these results are doubtful; see the notes after them."], "with_frozen_ions": {"method": "r²SCAN+rVV10, with electrons and then holes drawn in by a charged sheet over the film. The ions are frozen.", "program": "our DFT code", "no_value": "The gate changed the filling of the film's own levels by more than our limit, which is 2% of the added carriers, with both electrons and holes. That says nothing of a real stack's leakage, since this functional's gaps are too narrow and the levels may belong to the film's cut faces."}, "bulk_crystal": {"method": "The dielectric response of the film's bulk crystal in r²SCAN+rVV10, along the film's normal, at 0 K and in a fixed cell", "program": "our DFT code", "known_error": "Against measurements, the electronic value was 5% too high on average (41 crystals). The static one was a median of 5% off (43), but up to 60% too high where a mode is soft, and over three times too high in rutile.", "why_null": "The crystal has an unstable mode at 0 K, and so no static permittivity.", "pressure_at_this_lattice_GPa": 0.0, "static_permittivity": null, "electronic_permittivity": 5.81}, "structure": {"about": "As relaxed above. The first 60 atoms are the film's.", "cell_in_the_plane_A": [[3.976, 4.038], [-3.976, 4.038]], "symbols": "Ba O Ti O O Ba O Ti O O Ba O Ti O O Ba O Ti O O Ba O Ti O O Ba O Ti O O Ba O Ti O O Ba O Ti O O Ba O Ti O O Ba O Ti O O Ba O Ti O O Ba O Ti O O N N Mo Mo Mo Mo N N N N Mo Mo Mo Mo N N N N Mo Mo Mo Mo N N N N Mo Mo Mo Mo N N", "positions_A": "0.03 -0.03 38.15; -1.96 6.02 38.19; 2.02 2.00 36.32; 2.02 4.00 36.27; 0.03 1.99 36.26; 0.04 -0.01 34.25; -1.96 6.00 34.21; 2.05 2.07 32.30; 2.01 3.93 32.24; 0.01 1.95 32.24; 0.03 -0.01 30.27; -1.96 5.99 30.22; 1.97 2.06 28.32; 2.03 3.92 28.25; 0.06 1.94 28.24; 0.01 -0.02 26.28; -1.94 5.98 26.23; 1.97 2.05 24.33; 2.03 3.91 24.26; 0.07 1.93 24.25; 0.02 -0.03 22.29; -1.94 5.97 22.23; 1.98 2.04 20.35; 2.03 3.90 20.25; 0.07 1.92 20.24; 0.06 7.99 18.27; -1.94 5.96 18.23; -1.93 5.94 16.37; 2.08 3.98 16.24; 0.04 1.94 16.22; 0.03 4.01 38.15; 2.02 6.02 38.19; -1.95 2.00 36.32; -1.96 4.00 36.27; 0.03 6.02 36.26; 0.04 4.02 34.25; 2.01 6.00 34.21; -1.93 2.07 32.30; -1.97 3.93 32.24; 0.01 5.99 32.24; 0.03 4.03 30.27; 2.02 5.99 30.22; -2.00 2.06 28.31; -1.95 3.92 28.25; 0.06 5.98 28.24; 0.02 4.02 26.28; 2.03 5.98 26.23; -2.01 2.05 24.32; -1.94 3.91 24.25; 0.07 5.97 24.25; 0.02 4.01 22.29; 2.04 5.96 22.24; -2.00 2.04 20.33; -1.94 3.90 20.27; 0.07 5.95 20.26; 0.02 3.96 18.26; 2.02 6.00 18.29; 2.09 5.85 16.38; -2.05 4.09 16.17; -0.02 6.09 16.19; -0.95 7.03 6.02; 1.00 1.02 6.00; -3.02 3.15 6.75; -1.09 5.10 6.76; 1.06 3.00 6.78; 3.02 4.99 6.78; 0.98 5.06 7.25; -0.98 3.02 7.27; -3.96 4.02 8.32; -1.97 6.04 8.33; 1.98 4.05 9.03; -0.01 2.02 9.02; -1.96 4.02 9.02; 0.03 6.04 9.02; -1.97 2.01 9.94; 0.01 4.03 9.90; -2.97 5.03 10.72; 2.99 3.04 10.72; -0.99 5.05 11.61; 0.98 7.07 11.63; -0.96 1.00 11.63; 1.01 3.01 11.61; -0.98 3.04 12.32; 1.00 5.03 12.31; -1.98 6.05 13.21; -3.96 4.03 13.52; 0.00 2.10 13.92; 1.93 4.04 13.92; 0.01 5.96 13.93; -1.90 4.03 13.93; 0.02 4.02 14.56; -1.98 2.03 14.50"}, "notes_on_the_results": {"warnings": ["In the film's middle, bonds have changed by 0.05 Å rms and the spacing by +0.4%. So it is no longer quite the named crystal."]}, "run_times": ["structure search with the learned potential PET-MAD and D3 (92 atoms): 410 s on 16 vCPUs (AMD EPYC).", "r²SCAN+rVV10 relaxation of the stack in our DFT code (92 atoms): 980 s on 16 vCPUs (AMD EPYC).", "r²SCAN+rVV10 gating of the stack with frozen ions in our DFT code, 2 runs (92 atoms): 779 to 859 s each on 16 vCPUs (AMD EPYC).", "r²SCAN+rVV10 dielectric response of the bulk crystal in our DFT code (5 atoms): 34 s on 16 vCPUs (AMD EPYC)."]}